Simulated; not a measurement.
{"formula": "Tl3Ac2NpS6", "space_group": "C2/m", "property": "refractive index and optical absorption", "method": {"name": "r²SCAN+rVV10 by independent particles, moved to HSE06's gap, without excitons, local fields, phonons or spin–orbit coupling", "program": "dft", "known_error": "We have no test on magnets, and in our tests on 54 other crystals with direct gaps over 1.2 eV, it missed the refractive index measured below the gap by 3% on average."}, "notes": ["In a magnet one shift for all transitions is crude, and those within an ion's own shell, which colour many such crystals, are missing. With Tl and Np, spin–orbit coupling could lower the edge by anything from almost nothing to about 1.2 eV, and no value from this spectrum is corrected for that. If p, d or f levels of Tl and Np form a band edge, spin–orbit coupling mixes them, which can brighten a weak or forbidden transition, though not one that parity forbids, and can shrink the spread between polarisations. r²SCAN+rVV10 misplaces the f levels of Np, so the transitions from or to them are unreliable.", "Spin–orbit coupling, which is left out, splits a partly filled f shell, and may change the gap and this spectrum markedly.", "The onsets share the error of HSE06's gap. We have no test on such magnets, and in our tests on four magnetic dioxides of actinides HSE06 missed the measured gap by 0.3 eV on average.", "The remaining notes are on the crystal's structure and ground state.", "A partly filled 5f shell has several states in r²SCAN, and a calculation can end in one that is up to 0.1 eV per atom above the lowest, with another gap and another ranking of the magnetic orders.", "The ground state's moments on neptunium are the spins alone, without the orbital moments that spin–orbit coupling brings. The real moments on neptunium, and their order, may be quite different, or they may vanish.", "r²SCAN puts the filled 5f levels of neptunium too high and the empty ones too low, so the real gap may be much wider than r²SCAN's.", "With spin–orbit coupling a gap in r²SCAN+rVV10 is usually too narrow, so it needn't be nearer the real one than the gap without.", "r²SCAN+rVV10 can choose the wrong magnetic order, or give one to a crystal that really has none."], "caution": "The crystal's structure or ground state is in some doubt; see the notes after the results.", "values": {"refractive_index_at_long_wavelengths": 2.48, "electronic_permittivity": 6.14, "refractive_index_at_589_nm": 2.66, "refractive_index_at_589_nm_by_polarisation": {"perpendicular to the ab plane": 2.58, "along a": 2.7, "along b": 2.71}, "birefringence_at_long_wavelengths": 0.059, "birefringence_at_589_nm": 0.129, "abbe_number": null, "onset_of_direct_absorption_at_1_per_μm_eV": 2.62, "onset_above_band_gap_eV": 0.07, "onset_of_direct_absorption_at_10_per_μm_eV": 2.83, "direct_absorption_at_589_nm_per_μm": 0, "efficiency_of_an_ideal_solar_cell_0.5_μm_thick_by_direct_absorption_percent": 10.0}, "structure": {"cell": {"a": 7.481, "b": 12.942, "c": 7.742, "beta": 108.73}, "sites": [["Tl", "2a", 0, 0, 0], ["Tl", "4g", 0, 0.3337, 0], ["Ac", "4h", 0, 0.1667, 0.5], ["Np", "2d", 0, 0.5, 0.5], ["S", "4i", 0.2527, 0, 0.7136], ["S", "8j", 0.2289, 0.341, 0.7091]], "relaxed_in": "r²SCAN+rVV10", "starting_structure": "a calculated one from the Alexandria database"}, "ground_state": {"method": "r²SCAN+rVV10", "program": "dft", "energy_above_hull_meV_per_atom": 47, "magnetic_order": "antiferromagnetic"}, "notes_on_the_results": {"notes": ["Every transition is moved up by 0.96 eV, which makes the least direct gap 2.61 eV, as in HSE06. The band gap in HSE06 is 2.55 eV, and without phonons nothing is absorbed between the two. The spectrum's run in the DFT code moved the transitions up by 0.84 eV, and our own script moved them from there to HSE06's direct gap, keeping their dipoles and finding the change in ε₁ by the Kramers–Kronig relation.", "The transition across r²SCAN+rVV10's least direct gap is weak: its Kane energy 2|p|²/m is 0.29 eV, as a mean over polarisations. That is summed over the 2 transitions within about 0.03 eV of the lowest. The first transition at that point whose mean Kane energy is 1 eV or more lies 2.13 eV higher.", "Some polarisation reaches 1 per μm at 2.61 eV, and at 2.85 eV all of them do, a spread of 0.25 eV. The first polarisation lies along b and the last perpendicular to the ab plane, 90° apart.", "Up to 10 eV, the mean ε₂, smoothed by 0.1 eV, has peaks of 2.4 at 2.9 eV, 12 at 5.9 eV and 3.7 at 8.9 eV.", "The mean index rises by 0.2580 from 656 to 486 nm, for an Abbe number of 6.5, which doesn't count, since the crystal absorbs at or near those wavelengths.", "The mean indices, the absorption, its onsets and the efficiency are from n and k averaged over the three principal polarisations, whose permittivities are the eigenvalues of the complex tensor. The electronic permittivity is the mean of those eigenvalues in the static limit, and so needn't be the mean index squared.", "Sunlight (AM1.5G) offers 5.6 mA/cm² above the band gap of 2.55 eV, of which a film 500 nm thick on a mirror, with no reflection at its front, absorbs 4.8 by direct transitions. With only the radiative loss of a perfect absorber with that gap, a film's efficiency would be 10.0%.", "The HSE06 gap to which the spectrum is moved is itself unsure. Another state of the electrons lies only 0.6 meV per atom above the one that is taken, and has a gap of about 2.3 eV, so the shift hangs on a very small difference in energy.", "The remaining notes are on the crystal's structure and ground state.", "The spins lie 7.5 Å or more apart and hardly couple, so they would be paramagnetic at all but the lowest temperatures.", "The ground state's band edges weren't searched for again with spin–orbit coupling, so its gap with that may be too wide."]}, "run_times": {"this_property": ["HSE06 single point with band energies, 2 runs (24 atoms, 9 k-points, bands at 3 k-points, spin-polarised): 15 to 19 min each on 32 vCPUs (Intel Xeon).", "PBEsol+U single point, 2 runs (24 atoms, 4 k-points, spin-polarised): 29 to 90 s each on 4 vCPUs (Intel Xeon).", "PBEsol+U search for the lowest filling of the orbitals (24 atoms, 4 k-points, spin-polarised, light settings): 2.2 min on 4 vCPUs (Intel Xeon).", "r²SCAN+rVV10 single point with independent-particle optics, 2 runs (24 atoms, 75 k-points, spin-polarised): 3.0 min (1 k-point for the optics, 117 empty bands) and 61 min (197 empty bands, k·p interpolation between the k-points) on 16 vCPUs (Intel Xeon).", "Together these used 35 vCPU-hours.", "Of these, the runs added for an absorption spectrum (methods run: r²SCAN+rVV10) used 17 vCPU-hours.", "A calculation may also rest on runs that weren't added for it."]}}